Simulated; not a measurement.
{"formula": "Ag2V4O11", "space_group": "C2/m", "property": "infrared spectrum", "method": {"name": "r²SCAN, from the harmonic vibrations at Γ and the Born charges", "program": "dft", "known_error": "In our tests of r²SCAN on 200 measured infrared and Raman lines of 41 crystals, half of the frequencies were within 1.6% and nine in ten within 7%, soft ones worst, but no intensity was compared with a measurement."}, "notes": ["By symmetry, the optical modes are 16Ag + 8Bg, seen in Raman spectra alone; and 8Au + 16Bu, seen in infrared spectra alone.", "Only a few kinds of bond are examined in naming a mode's motion, so it may also stretch others.", "The lines are at their harmonic, transverse frequencies. Stability away from Γ wasn't calculated. Intensities are areas, averaged over directions and for a mole of the formula as it's written. A relative one has the largest as 100, and is null where symmetry forbids the line. Brackets give the direction of the field that is absorbed. Only the main shares of the kinetic energy are given.", "The remaining notes are on the crystal's structure and ground state.", "r²SCAN puts Cu's and Ag's filled d levels too high, so such a compound's gap is typically 0.8 to 1.5 eV too narrow, and can close."], "structure": {"cell": {"a": 15.271, "b": 3.542, "c": 9.449, "beta": 127.24}, "sites": [["Ag", "4i", 0.1172, 0, 0.7261], ["V", "4i", 0.1461, 0, 0.15], ["V", "4i", 0.3663, 0, 0.5776], ["O", "2a", 0, 0, 0], ["O", "4i", 0.1652, 0, 0.4092], ["O", "4i", 0.1782, 0, 0.0172], ["O", "4i", 0.3187, 0, 0.3584], ["O", "4i", 0.3465, 0, 0.7819], ["O", "4i", 0.5005, 0, 0.3119]], "relaxed_in": "r²SCAN", "starting_structure": "a measured one from the Crystallography Open Database"}, "values": {"infrared_active_lines": 24, "strongest_line_cm-1": 486, "its_intensity_km_per_mol": 7473, "total_intensity_km_per_mol": 25251, "highest_polar_longitudinal_frequency_cm-1": 1016, "lines": [{"frequency_cm-1": 47, "symmetry": "Ag", "relative_intensity": null, "raman_active": true, "kinetic_energy": "Ag 89%"}, {"frequency_cm-1": 73, "symmetry": "Bg", "relative_intensity": null, "raman_active": true, "kinetic_energy": "Ag 89%"}, {"frequency_cm-1": 77, "symmetry": "Bu (⊥ b)", "relative_intensity": 0, "raman_active": false, "kinetic_energy": "Ag 63%, V 20%, O 17%"}, {"frequency_cm-1": 83, "symmetry": "Au (∥ b)", "relative_intensity": 1, "raman_active": false, "kinetic_energy": "Ag 46%, V 30%, O 23%"}, {"frequency_cm-1": 86, "symmetry": "Ag", "relative_intensity": null, "raman_active": true, "kinetic_energy": "Ag 91%"}, {"frequency_cm-1": 101, "symmetry": "Bg", "relative_intensity": null, "raman_active": true, "kinetic_energy": "V 61%, O 32%"}, {"frequency_cm-1": 101, "symmetry": "Bu (⊥ b)", "relative_intensity": 2, "raman_active": false, "kinetic_energy": "O 51%, V 27%, Ag 21%"}, {"frequency_cm-1": 108, "symmetry": "Bu (⊥ b)", "relative_intensity": 19, "raman_active": false, "kinetic_energy": "V 55%, O 27%, Ag 18%"}, {"frequency_cm-1": 129, "symmetry": "Ag", "relative_intensity": null, "raman_active": true, "kinetic_energy": "O 56%, V 40%"}, {"frequency_cm-1": 137, "symmetry": "Au (∥ b)", "relative_intensity": 4, "raman_active": false, "kinetic_energy": "V 50%, O 35%"}, {"frequency_cm-1": 145, "symmetry": "Ag", "relative_intensity": null, "raman_active": true, "kinetic_energy": "O 63%, V 29%"}, {"frequency_cm-1": 153, "symmetry": "Bu (⊥ b)", "relative_intensity": 4, "raman_active": false, "kinetic_energy": "O 56%, Ag 24%, V 20%"}, {"frequency_cm-1": 160, "symmetry": "Bg", "relative_intensity": null, "raman_active": true, "kinetic_energy": "V 69%, O 30%"}, {"frequency_cm-1": 200, "symmetry": "Au (∥ b)", "relative_intensity": 5, "raman_active": false, "kinetic_energy": "O 77%, V 23%"}, {"frequency_cm-1": 217, "symmetry": "Ag", "relative_intensity": null, "raman_active": true, "kinetic_energy": "O 48%, V 47%"}, {"frequency_cm-1": 222, "symmetry": "Bu (⊥ b)", "relative_intensity": 0, "raman_active": false, "kinetic_energy": "O 98%"}, {"frequency_cm-1": 252, "symmetry": "Bg", "relative_intensity": null, "raman_active": true, "kinetic_energy": "O 73%, V 27%"}, {"frequency_cm-1": 254, "symmetry": "Bu (⊥ b)", "relative_intensity": 0, "raman_active": false, "kinetic_energy": "O 56%, V 43%"}, {"frequency_cm-1": 257, "symmetry": "Ag", "relative_intensity": null, "raman_active": true, "kinetic_energy": "O 53%, V 47%"}, {"frequency_cm-1": 257, "symmetry": "Au (∥ b)", "relative_intensity": 29, "raman_active": false, "kinetic_energy": "O 73%, V 27%"}, {"frequency_cm-1": 280, "symmetry": "Bu (⊥ b)", "relative_intensity": 23, "raman_active": false, "kinetic_energy": "O 86%"}, {"frequency_cm-1": 283, "symmetry": "Au (∥ b)", "relative_intensity": 23, "raman_active": false, "kinetic_energy": "O 84%, V 16%"}, {"frequency_cm-1": 284, "symmetry": "Ag", "relative_intensity": null, "raman_active": true, "kinetic_energy": "O 84%"}, {"frequency_cm-1": 284, "symmetry": "Bg", "relative_intensity": null, "raman_active": true, "kinetic_energy": "O 74%, V 25%"}, {"frequency_cm-1": 308, "symmetry": "Ag", "relative_intensity": null, "raman_active": true, "kinetic_energy": "O 88%"}, {"frequency_cm-1": 311, "symmetry": "Bg", "relative_intensity": null, "raman_active": true, "kinetic_energy": "O 95%"}, {"frequency_cm-1": 312, "symmetry": "Bu (⊥ b)", "relative_intensity": 7, "raman_active": false, "kinetic_energy": "O 80%, V 20%"}, {"frequency_cm-1": 322, "symmetry": "Au (∥ b)", "relative_intensity": 13, "raman_active": false, "kinetic_energy": "O 89%"}, {"frequency_cm-1": 338, "symmetry": "Ag", "relative_intensity": null, "raman_active": true, "kinetic_energy": "O 69%, V 30%"}, {"frequency_cm-1": 369, "symmetry": "Bu (⊥ b)", "relative_intensity": 3, "raman_active": false, "kinetic_energy": "O 93%"}, {"frequency_cm-1": 396, "symmetry": "Ag", "relative_intensity": null, "raman_active": true, "kinetic_energy": "O 76%, V 23%"}, {"frequency_cm-1": 429, "symmetry": "Bu (⊥ b)", "relative_intensity": 4, "raman_active": false, "kinetic_energy": "O 82%, V 18%"}, {"frequency_cm-1": 448, "symmetry": "Ag", "relative_intensity": null, "raman_active": true, "kinetic_energy": "O 74%, V 26%"}, {"frequency_cm-1": 453, "symmetry": "Bu (⊥ b)", "relative_intensity": 10, "raman_active": false, "kinetic_energy": "O 76%, V 24%"}, {"frequency_cm-1": 486, "symmetry": "Au (∥ b)", "relative_intensity": 100, "raman_active": false, "kinetic_energy": "O 93%", "motion": "stretches V–O"}, {"frequency_cm-1": 491, "symmetry": "Ag", "relative_intensity": null, "raman_active": true, "kinetic_energy": "O 87%"}, {"frequency_cm-1": 498, "symmetry": "Bu (⊥ b)", "relative_intensity": 0, "raman_active": false, "kinetic_energy": "O 92%"}, {"frequency_cm-1": 500, "symmetry": "Bg", "relative_intensity": null, "raman_active": true, "kinetic_energy": "O 92%", "motion": "stretches V–O"}, {"frequency_cm-1": 513, "symmetry": "Ag", "relative_intensity": null, "raman_active": true, "kinetic_energy": "O 60%, V 40%"}, {"frequency_cm-1": 644, "symmetry": "Au (∥ b)", "relative_intensity": 0, "raman_active": false, "kinetic_energy": "O 98%", "motion": "stretches V–O"}, {"frequency_cm-1": 679, "symmetry": "Bg", "relative_intensity": null, "raman_active": true, "kinetic_energy": "O 98%", "motion": "stretches V–O"}, {"frequency_cm-1": 703, "symmetry": "Bu (⊥ b)", "relative_intensity": 38, "raman_active": false, "kinetic_energy": "O 90%", "motion": "stretches V–O"}, {"frequency_cm-1": 737, "symmetry": "Ag", "relative_intensity": null, "raman_active": true, "kinetic_energy": "O 81%, V 19%", "motion": "stretches V–O"}, {"frequency_cm-1": 828, "symmetry": "Bu (⊥ b)", "relative_intensity": 22, "raman_active": false, "kinetic_energy": "O 80%, V 20%", "motion": "stretches V–O"}, {"frequency_cm-1": 915, "symmetry": "Bu (⊥ b)", "relative_intensity": 17, "raman_active": false, "kinetic_energy": "O 78%, V 22%", "motion": "stretches V–O"}, {"frequency_cm-1": 925, "symmetry": "Ag", "relative_intensity": null, "raman_active": true, "kinetic_energy": "O 76%, V 24%", "motion": "stretches V–O"}, {"frequency_cm-1": 991, "symmetry": "Bu (⊥ b)", "relative_intensity": 12, "raman_active": false, "kinetic_energy": "O 78%, V 22%", "motion": "stretches V–O"}, {"frequency_cm-1": 1015, "symmetry": "Ag", "relative_intensity": null, "raman_active": true, "kinetic_energy": "O 75%, V 25%", "motion": "stretches V–O"}]}, "ground_state": {"method": "r²SCAN", "program": "dft", "energy_above_hull_meV_per_atom": 4, "magnetic_order": "none"}, "notes_on_the_results": {"notes": ["The Born charges, as means over directions and each element's atoms, are 1.23 for Ag, 5.65 for V and −2.28 for O. A line's dipole needn't follow from the mean Born charges, since their principal values run from 0.95 to 1.46 for Ag, from 3.21 to 7.48 for V and from −6.99 to −0.43 for O."]}, "run_times": {"this_property": ["r²SCAN DFPT Γ-point phonons, permittivity and Born charges with their ground state (17 atoms, 120 k-points, further k-points of its own for the field's response): 73 s on 16 vCPUs (AMD EPYC)."]}}